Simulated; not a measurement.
{"series": "Guests making the same hops into vacancies of amorphous WN, in which only the guest changes", "guest": "Y", "host": "amorphous WN", "what": "One Y atom on a site of W, hopping into a vacancy of that site's element beside it. A real glass needn't diffuse by vacancies, which can close up, above all when it's warm.", "method": "Plane-wave PAW DFT in our DFT code, in neutral cells at the host's own lattice, with a Gaussian smearing of 0.1 eV and no vibrational terms. r²SCAN relaxed the atoms to about 0.025 eV/Å, and ran climbing-image elastic bands to 0.06, at the one k-point (¼, ¼, ¼) and without the program's default test that a top has only one unstable direction. Its energies are single points with a search for lower electronic states, on a shifted 2×2×2 mesh, with a smooth cutoff centred on 510 eV, and are extrapolated to no smearing. PBEsol and RPBE have the same structures, scaled to the host's volume in that functional, with no relaxation or search of their own, so a very low barrier can come out negative. They start from r²SCAN's state, or for a foreign guest from V to Ni afresh, with a moment on it.", "search": "The learned potential PET-MAD-S 1.6 tried 24 random vacancies, each with up to three of its nearest like atoms. 24 stayed open at both ends of a hop with a barrier, and each took its easiest such hop. r²SCAN ran 12 of them for the host's own atom, and these are among those that it confirmed. So they aren't a fair sample of all its sites, and probably favour that atom over a guest. A guest starts from that atom's band. The potential also relaxed three bowed paths for it, and r²SCAN ran the lowest that went another way, if that was about as low. Other neighbours' hops, and the vacancy's way back round the guest, weren't tried.", "definitions": "The substitution energy is that of exchanging a host atom for the guest, with both elements as reservoirs. It and the binding count from any lower state to which the host relaxed once its atom was put back (host_settled_by_eV). A vacancy's formation energy is against its own element too. The binding is positive where the guest makes the vacancy cheaper to form. The barrier is the path's top over its start. The activation over the host's own atom is the guest's barrier, less that atom's on the same hop and less the binding. An element's reference is its crystal, relaxed in each functional: hexagonal close-packed Y (μB an atom: 0.7 in r²SCAN, though the real metal is no magnet); body-centred cubic W. A rate is (kT/h) exp(−barrier/kT), with that prefactor assumed, for a guest that is already at the start. It ignores the hop back, and so is no rate of diffusion. Neighbours lie within 0.45 Å of the sum of the two covalent radii. Charges and volumes are Bader's, and are null where the program warned of unstable basins at or beside the guest, and for Be, whose charges proved erratic. Moments are Hirshfeld's, and in a host that is otherwise no magnet a small one on the cell alone may be an artefact. atoms_near lists those within 3.6 Å of the guest, by their x, y and z from it in Å. band is at the one k-point, and gives each image's distance of the guest from its start in Å, and its energy in eV. Of the other bands, an unfinished one was usually stopped as too high, so its top is no saddle, and one to no well ends under 0.05 eV below its top. band's_warnings are the program's own codes. estimated_change_at_a_relaxed_volume_eV comes from the pressures and the bulk modulus, and isn't included in any value.", "lab_check": "This sort of host hasn't been checked. In metallic glasses, changes between guests in the main method's mean activation over the host's own atom missed those in measured activation energies of diffusion by 105% of their size.", "known_errors": "Sites differ, and one guest's barriers in one host scatter by a median 60% of their mean. A missed path leaves a barrier too high. Twice as many bowed paths from another seed moved 48 barriers by a mean of 0.000 eV (0.0% of their mean size). Going from the one k-point to the mesh moved 1309 barriers of voids and vacancies by a mean of 0.05 eV (5% of their mean size), and a 3×3×3 mesh then moved 16 voids' barriers by a mean of 0.02 eV (1% of their mean size). VASP's r²SCAN, on the same structures, differed from 23 barriers by a mean of 0.005 eV (0.5% of their mean size). The test of a top's order left 13 voids' barriers unchanged, 12 of them in metallic glasses. Three more, in trial cells of nitrides, gave no comparison, as the repeat found a lower start. No larger cell was tried.", "the_host": {"cells": "3 periodic cells with no surface, chosen from four or five for a low energy and no strong Bragg peak, though so small a cell can be partly ordered or demixed. Learned potentials quenched them from the melt (NEP89, under 1 GPa, at about 200 and 500 K/ps; PET-MAD-S 1.6 at about 300 K/ps), with springs to keep hot anions from pairing. The learned PET-MAD-S 1.6 annealed each briefly and kept whichever of 360 or more local disturbances, swaps of unlike atoms among them, lowered it, and r²SCAN relaxed it to about zero stress. Such a glass can still settle further, and a deposited film can be more porous, less pure or crystalline.", "atoms_in_a_cell": {"N": 56, "W": 56}, "in_r²SCAN_without_spin": {"density_g_cm3": 14.01, "one_cell's_rough_bulk_modulus_GPa": 280, "states_at_the_Fermi_level_per_eV_and_atom": 0.3, "mean_Bader_charges_e": {"N": -1.47, "W": 1.47}}}, "over_the_hops": {"on_W_sites": {"substitution_energy_eV": {"count": 4, "mean": {"r²SCAN": -2.23, "PBEsol": -2.0, "RPBE": -2.02}, "r²SCAN's_range": [-2.7, -1.09], "r²SCAN's_standard_error": 0.38, "methods'_agreement_beyond_0.05_eV": {"on_each_member's_sign": {"agree": 4, "disagree": 0}, "on_each_pair's_order": {"agree": 3, "disagree": 2, "too_close_to_tell": 1}}}, "binding_to_the_vacancy_eV": {"count": 3, "mean": {"r²SCAN": 0.21, "PBEsol": 0.24, "RPBE": 0.21}, "r²SCAN's_range": [-0.01, 0.33], "r²SCAN's_standard_error": 0.11, "methods'_agreement_beyond_0.05_eV": {"on_each_member's_sign": {"agree": 2, "disagree": 0, "too_close_to_tell": 1}, "on_each_pair's_order": {"agree": 2, "disagree": 0, "too_close_to_tell": 1}}}, "barrier_eV": {"count": 2, "mean": {"r²SCAN": 0.28, "PBEsol": 0.34, "RPBE": 0.35}, "r²SCAN's_range": [0.11, 0.45], "r²SCAN's_standard_error": 0.17, "methods'_agreement_beyond_0.05_eV": {"on_each_member's_sign": {"agree": 2, "disagree": 0}, "on_each_pair's_order": {"agree": 1, "disagree": 0}}}, "activation_over_the_host's_own_atom_eV": {"count": 2, "mean": {"r²SCAN": -1.18, "PBEsol": -1.22, "RPBE": -1.08}, "r²SCAN's_range": [-1.61, -0.75], "r²SCAN's_standard_error": 0.43, "methods'_agreement_beyond_0.05_eV": {"on_each_member's_sign": {"agree": 2, "disagree": 0}, "on_each_pair's_order": {"agree": 1, "disagree": 0}}}}}, "hops": [{"hop": 1, "cell": 1, "between_sites_of": "W", "barrier_eV": {"r²SCAN": 0.45, "PBEsol": 0.57, "RPBE": 0.55}, "end_over_start_eV": {"r²SCAN": -0.96, "PBEsol": -0.88, "RPBE": -0.77}, "substitution_energy_eV": {"r²SCAN": -2.7, "PBEsol": -2.29, "RPBE": -2.33}, "binding_to_the_vacancy_eV": {"r²SCAN": 0.33, "PBEsol": 0.62, "RPBE": 0.44}, "activation_over_the_host's_own_atom_eV": {"r²SCAN": -0.75, "PBEsol": -0.91, "RPBE": -0.68}, "barrier_of_the_host's_own_atom_eV": {"r²SCAN": 0.86, "PBEsol": 0.86, "RPBE": 0.79}, "vacancy's_formation_energy_with_no_guest_eV": {"PBEsol": 2.28, "RPBE": 1.37}, "log10_of_the_hop's_rate_per_s": {"100 °C": {"r²SCAN": 6.8, "PBEsol": 5.2, "RPBE": 5.5, "spread": 1.6}, "400 °C": {"r²SCAN": 9.8, "PBEsol": 8.9, "RPBE": 9.0, "spread": 0.9}}, "in_r²SCAN": {"with_no_vacancy": {"distance_from_the_site_Å": 0.2, "neighbours": {"N": {"count": 7, "shortest_Å": 2.28, "mean_Å": 2.42}, "W": {"count": 12, "shortest_Å": 2.91, "mean_Å": 3.22}}, "charge_e": 1.81, "volume_Å³": 11.4, "moment_μB": 0.0}, "at_the_start": {"neighbours": {"N": {"count": 5, "shortest_Å": 2.29, "mean_Å": 2.34}, "W": {"count": 12, "shortest_Å": 2.92, "mean_Å": 3.27}}, "charge_e": 1.81, "volume_Å³": 12.2, "moment_μB": 0.0, "atoms_near": "N 1.06 -0.59 -1.94; N 0.98 1.72 1.25; N -1.62 0.65 -1.57; N 0.04 -0.80 2.22; N -1.82 -1.45 0.45; W -2.87 0.51 0.16; W 1.57 -1.98 1.53; W 2.63 -1.03 -0.94; N 1.06 2.51 -1.47; W -0.31 -0.02 -3.09; W 2.50 1.85 -0.42; W -0.91 2.64 -1.49; N -1.96 2.50 0.24; W -0.85 2.46 1.85; W -1.79 0.00 2.75; W -1.19 -2.68 1.61; N -1.33 -1.86 -2.48; W 1.36 0.50 3.04; N 1.95 -2.98 -0.21"}, "at_the_top": {"neighbours": {"N": {"count": 6, "shortest_Å": 2.2, "mean_Å": 2.43}, "W": {"count": 11, "shortest_Å": 2.85, "mean_Å": 3.38}}, "charge_e": 1.9, "volume_Å³": 12.7, "moment_μB": 0.0, "atoms_near": "N -1.77 -0.78 1.06; N 1.39 0.33 -1.71; N -1.29 1.49 -1.25; N -1.10 -0.97 -1.97; N 0.28 0.07 2.48; W 1.79 -1.10 1.93; N 2.03 -2.02 0.10; W 0.03 0.89 -2.82; W -2.65 1.33 0.46; W 2.95 -0.18 -0.52; N 1.14 2.55 1.42; W -1.07 -2.04 2.18; W -2.74 0.13 -1.99; W -1.58 0.78 2.97"}, "moving_most_across_the_top": "the guest", "at_the_end": {"neighbours": {"N": {"count": 6, "shortest_Å": 2.16, "mean_Å": 2.45}, "W": {"count": 12, "shortest_Å": 2.98, "mean_Å": 3.36}}, "charge_e": 1.91, "volume_Å³": 12.5, "moment_μB": 0.0}, "jump_Å": 2.46, "neighbours_left_behind": 9, "other_atoms_that_moved_over_1_Å": [], "band": [[0.0, 0.0], [0.1, 0.04], [0.3, 0.19], [0.6, 0.35], [0.9, 0.41], [1.2, 0.33], [1.6, 0.06], [1.9, -0.33], [2.2, -0.69], [2.4, -0.94], [2.5, -1.01]], "moved_with_spin": false, "rise_in_the_cell's_pressure_from_start_to_top_GPa": -0.2, "estimated_change_at_a_relaxed_volume_eV": {"barrier": 0.01}}}, {"hop": 2, "cell": 1, "between_sites_of": "W", "no_barrier": "From both sites the guest relaxed to within 1 Å of one place, so it makes no hop between them.", "substitution_energy_eV": {"r²SCAN": -2.56, "PBEsol": -2.44, "RPBE": -2.44}, "binding_to_the_vacancy_eV": {"r²SCAN": -0.01, "PBEsol": -0.17, "RPBE": 0.02}, "barrier_of_the_host's_own_atom_eV": {"r²SCAN": 0.85, "PBEsol": 0.78, "RPBE": 0.73}, "vacancy's_formation_energy_with_no_guest_eV": {"r²SCAN": 1.59, "PBEsol": 1.97, "RPBE": 1.27}, "in_r²SCAN": {"with_no_vacancy": {"distance_from_the_site_Å": 0.4, "neighbours": {"N": {"count": 5, "shortest_Å": 2.26, "mean_Å": 2.38}, "W": {"count": 12, "shortest_Å": 2.9, "mean_Å": 3.34}}, "charge_e": 1.81, "volume_Å³": 12.8, "moment_μB": 0.0}, "at_the_start": {"neighbours": {"N": {"count": 4, "shortest_Å": 2.16, "mean_Å": 2.28}, "W": {"count": 12, "shortest_Å": 2.96, "mean_Å": 3.48}}, "charge_e": 1.92, "volume_Å³": 13.6, "moment_μB": 0.0}}}, {"hop": 3, "cell": 2, "between_sites_of": "W", "no_barrier": "From both sites the guest relaxed to within 1 Å of one place, so it makes no hop between them.", "no_binding": "The guest's places with and without the vacancy are 1.9 Å apart, so the difference between two sites would count as binding.", "doubts": ["At the start, the guest lies over 1 Å from its place in the hop of the host's own atom."], "substitution_energy_eV": {"r²SCAN": -2.56, "PBEsol": -2.4, "RPBE": -2.21}, "barrier_of_the_host's_own_atom_eV": {"r²SCAN": 1.75, "PBEsol": 1.77, "RPBE": 1.7}, "vacancy's_formation_energy_with_no_guest_eV": {"r²SCAN": 1.21, "PBEsol": 1.61, "RPBE": 0.85}, "in_r²SCAN": {"with_no_vacancy": {"distance_from_the_site_Å": 0.5, "neighbours": {"N": {"count": 6, "shortest_Å": 2.2, "mean_Å": 2.37}, "W": {"count": 9, "shortest_Å": 2.98, "mean_Å": 3.25}}, "charge_e": 1.94, "volume_Å³": 12.4, "moment_μB": 0.0}, "at_the_start": {"neighbours": {"N": {"count": 5, "shortest_Å": 2.14, "mean_Å": 2.4}, "W": {"count": 9, "shortest_Å": 3.16, "mean_Å": 3.46}}, "charge_e": 2.04, "volume_Å³": 13.9, "moment_μB": 0.0, "atoms_near": "N -1.72 0.44 1.19; N 1.41 1.61 0.50; N 0.25 0.19 -2.37; N 1.95 -1.01 1.00; N -2.01 -2.07 0.04; W 1.06 -1.70 -2.44; W 1.90 -2.58 -0.21; W -2.64 -1.00 1.61; N -1.13 -1.80 -2.55; W 3.16 0.72 0.87; N -1.53 3.10 -0.39; N 0.36 -3.44 0.42; W -1.63 0.32 -3.08; W 0.85 2.67 2.11; N 0.12 1.30 3.28; W -0.84 -3.26 -1.16; N -3.18 0.12 -1.68"}}}, {"hop": 4, "cell": 3, "between_sites_of": "W", "barrier_eV": {"r²SCAN": 0.11, "PBEsol": 0.1, "RPBE": 0.16}, "end_over_start_eV": {"r²SCAN": -2.92, "PBEsol": -3.1, "RPBE": -2.47}, "substitution_energy_eV": {"r²SCAN": -1.09, "PBEsol": -0.86, "RPBE": -1.09}, "binding_to_the_vacancy_eV": {"r²SCAN": 0.32, "PBEsol": 0.25, "RPBE": 0.16}, "activation_over_the_host's_own_atom_eV": {"r²SCAN": -1.61, "PBEsol": -1.53, "RPBE": -1.49}, "barrier_of_the_host's_own_atom_eV": {"r²SCAN": 1.4, "PBEsol": 1.37, "RPBE": 1.48}, "vacancy's_formation_energy_with_no_guest_eV": {"r²SCAN": 0.33, "PBEsol": 0.96, "RPBE": -0.12}, "log10_of_the_hop's_rate_per_s": {"100 °C": {"r²SCAN": 11.4, "PBEsol": 11.5, "RPBE": 10.7, "spread": 0.8}, "400 °C": {"r²SCAN": 12.3, "PBEsol": 12.4, "RPBE": 12.0, "spread": 0.4}}, "in_r²SCAN": {"with_no_vacancy": {"distance_from_the_site_Å": 0.1, "neighbours": {"N": {"count": 5, "shortest_Å": 2.2, "mean_Å": 2.29}, "W": {"count": 12, "shortest_Å": 2.77, "mean_Å": 3.38}}, "charge_e": 1.8, "volume_Å³": 12.0, "moment_μB": 0.0}, "at_the_start": {"neighbours": {"N": {"count": 5, "shortest_Å": 2.16, "mean_Å": 2.31}, "W": {"count": 11, "shortest_Å": 2.8, "mean_Å": 3.43}}, "charge_e": 1.9, "volume_Å³": 12.6, "moment_μB": 0.0, "atoms_near": "N 1.36 -1.62 -0.46; N 0.52 0.53 2.06; N -2.01 -0.96 0.26; N 0.36 1.72 -1.59; N -1.27 2.15 0.69; W 0.85 2.47 0.99; W -2.84 0.87 -0.18; W 0.47 -2.11 -2.16; W -2.21 -1.72 -1.54; W 3.07 -0.94 -0.72; W 1.40 0.72 -3.00"}, "at_the_top": {"neighbours": {"N": {"count": 4, "shortest_Å": 2.17, "mean_Å": 2.32}, "W": {"count": 9, "shortest_Å": 2.94, "mean_Å": 3.29}}, "charge_e": 1.9, "volume_Å³": 13.3, "moment_μB": 0.0}, "moving_most_across_the_top": "the guest", "at_the_end": {"neighbours": {"N": {"count": 7, "shortest_Å": 2.25, "mean_Å": 2.39}, "W": {"count": 10, "shortest_Å": 3.04, "mean_Å": 3.36}}, "charge_e": 2.02, "volume_Å³": 11.9, "moment_μB": 0.0}, "jump_Å": 1.94, "neighbours_left_behind": 7, "other_atoms_that_moved_over_1_Å": ["N 1.4", "W 1.0"], "band": [[0.0, 0.0], [0.2, 0.07], [0.5, 0.16], [1.0, -0.29], [1.6, -1.31], [1.8, -1.27], [1.8, -1.24], [1.9, -1.93], [1.8, -2.32], [1.9, -2.56], [1.9, -2.73]], "moved_with_spin": false, "rise_in_the_cell's_pressure_from_start_to_top_GPa": -0.2, "estimated_change_at_a_relaxed_volume_eV": {"barrier": 0.02}}}], "run_times": ["r²SCAN relaxations and elastic bands in our DFT code, for a hop into a vacancy, 4 runs (111 atoms): 33 to 55 s each on one H200.", "searches for lower electronic states, and single points in r²SCAN, PBEsol and RPBE, in our DFT code, 5 runs (111 to 112 atoms): 30 to 101 s each on one H200.", "a search for paths on the learned potential PET-MAD-S 1.6, 4 runs (111 atoms): 166 to 394 s each on 4 vCPUs (AMD EPYC).", "r²SCAN relaxations and elastic bands in our DFT code, for a hop into a vacancy, 4 runs (111 atoms): 220 to 1,206 s each on 16 vCPUs (AMD EPYC 9755, Intel Xeon 6975P-C).", "searches for lower electronic states, and single points in r²SCAN, PBEsol and RPBE, in our DFT code, 9 runs (111 to 112 atoms): 692 to 3,937 s each on 16 vCPUs (AMD EPYC, Intel Xeon, Intel Xeon 6975P-C, Intel Xeon Platinum 8259CL).", "r²SCAN relaxations in our DFT code, of a guest on the host's site, 4 runs (112 atoms): 133 to 233 s each on 8 vCPUs (AMD EPYC).", "r²SCAN relaxation of an element's crystal in our DFT code, 2 runs (1 to 2 atoms): 9 to 22 s each on 8 vCPUs (AMD EPYC).", "PBEsol relaxation of an element's crystal in our DFT code, 2 runs (1 to 2 atoms): 7 to 14 s each on 8 vCPUs (AMD EPYC).", "RPBE relaxation of an element's crystal in our DFT code, 2 runs (1 to 2 atoms): 8 to 13 s each on 8 vCPUs (AMD EPYC).", "searches for lower electronic states, and single points in r²SCAN, PBEsol and RPBE, in our DFT code, 2 runs (112 atoms): 30 to 36 s each on one H100."]}